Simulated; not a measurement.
{"formula": "NaCdScF6", "space_group": "P4_2nm", "property": "band gap", "method": {"name": "HSE06, without phonons or spin–orbit coupling, but for the values that name the coupling", "program": "dft"}, "structure": {"cell": {"a": 5.025, "c": 10.109}, "sites": [["Na", "2a", 0, 0, 0], ["Cd", "2a", 0, 0, 0.3309], ["Sc", "2a", 0, 0, 0.6656], ["F", "4c", 0.185, 0.185, 0.5128], ["F", "4c", 0.1902, 0.1902, 0.8146], ["F", "4c", 0.2154, 0.2154, 0.1697]], "relaxed_in": "r²SCAN", "starting_structure": "a calculated one from the Alexandria database"}, "values": {"band_gap_eV": 7.51, "gap_type": "indirect", "valence_top_at": "R", "conduction_bottom_at": "Γ", "least_direct_gap_eV": 7.62, "least_direct_gap_at": "Γ", "band_gap_with_spin_orbit_eV": 7.5}, "ground_state": {"method": "r²SCAN", "program": "dft", "energy_above_hull_meV_per_atom": 20, "band_gap_eV": 6.09, "magnetic_order": "none"}, "notes_on_the_results": {"notes": ["The gap with spin–orbit coupling is HSE06's, less the 0.01 eV that the coupling takes from the gap in r²SCAN on this structure."], "on_the_method": {"known_error": "In our tests on 19 halides to which it gave over 6 eV, HSE06 was 2 eV narrower than the measured gap on average."}}, "run_times": {"this_property": ["HSE06 single point with band energies (18 atoms, 18 k-points, bands at 4 k-points): 18 s on 16 vCPUs (Intel Xeon).", "r²SCAN+SOC single point with band energies (18 atoms, 75 k-points, with a search for the band edges over many further k-points): 56 s on 16 vCPUs (Intel Xeon).", "Together these used 20 vCPU-minutes.", "Of these, the runs added for a study of the band edges with spin–orbit coupling (methods run: r²SCAN+SOC) used 15 vCPU-minutes.", "A calculation may also rest on runs that weren't added for it."]}}